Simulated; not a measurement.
{"formula": "Ca2TiO4", "space_group": "Pnma", "property": "point defect", "of": {"defect": "interstitial O"}, "method": {"name": "r²SCAN supercell at one k-point, searched from several starting structures in PBEsol, corrected for its size, and set against HSE06's band edges", "program": "VASP 6.6.1, with our DFT code for the band edges and the permittivity, and pydefect 0.10.1 for the correction"}, "notes": ["Charges from +2 to −2 were calculated, in a supercell of 112 atoms whose images lie 12.7 Å apart. There, at one mean-value k-point, away from Γ, VASP relaxed 19 defect structures with PBEsol, and then, with r²SCAN, the best at each charge that the defect held. A relaxation stops, often at its first step in the second functional, once it is predicted to gain under 4 meV more in the first or 8 meV in the second, and that gain is counted. One that runs out of steps may have up to 50 meV left. The size correction (after Kumagai and Oba) uses a static permittivity of 8.2 to 8.6 by axis.", "Each charge's spin was chosen at a k-point that splits degenerate levels, and in PBEsol unless another came close there, so a higher one may be the true one. Only its likeliest places were calculated, so a lower one may have been missed. Only the nearest neighbours are listed, so longer bonds may be left out. In such a compound of Ti, HSE06's gap may be too wide as well as too narrow, and the levels' depths err with it. The edges' error also passes into the formation energies of charged states, and of those with a shallow or localised carrier.", "The remaining notes are on the crystal's structure and ground state.", "In a wide-gap oxide of Ti, V, Nb, Ta, Mo or W, the gap in r²SCAN is typically 0 to 15% below the measured edge of absorption, by our tests."], "caution": "Some of these results are doubtful; see the notes after them.", "values": {"host_band_gap_eV": 5.83, "stable_charges": [1, 0, -1, -2], "transition_levels": [{"charges": "+1/0", "above_valence_band_eV": 0.86, "below_conduction_band_eV": 4.97}, {"charges": "0/-1", "above_valence_band_eV": 2.4, "below_conduction_band_eV": 3.43}, {"charges": "-1/-2", "above_valence_band_eV": 2.94, "below_conduction_band_eV": 2.89}], "formation_energy_with_fermi_level_at_valence_band_top_eV": {"+1": 1.4, "0": 2.26, "-1": 4.67, "-2": 7.61}, "formation_energy_with_fermi_level_in_mid_gap_eV": 1.75, "growth_for_these_energies": {"favours_the_defect": "most", "chemical_potentials_from_elements_at_0_K_eV": {"O": -1.1}, "in_equilibrium_with": ["O₂ gas at 1000 K and 1 bar"]}, "opposite_growth": {"chemical_potentials_from_elements_at_0_K_eV": {"O": -5.22}, "in_equilibrium_with": ["solid CaO from the Materials Project", "solid TiO from the Materials Project"], "adds_to_formation_energy_eV": 4.12}, "unpaired_electrons": {"+1": 1, "0": 0, "-1": 1, "-2": 0}, "capture_of_a_carrier": {"charge_before": -2, "captures": "hole", "zero_phonon_line_eV": 2.94, "relaxation_energy_eV": 1.25, "mean_phonon_energy_meV": 43, "huang_rhys_factor": 29.1, "classical_barrier_to_nonradiative_capture_eV": 0.58, "emission_peak_if_radiative_eV": 1.69, "emission_width_at_300_K_eV": 0.66}}, "structure": {"cell": {"a": 11.356, "b": 6.754, "c": 5.39}, "sites": [["Ca", "4a", 0, 0, 0], ["Ca", "4c", 0.2223, 0.25, 0.4929], ["Ti", "4c", 0.4038, 0.25, 0.9351], ["O", "4c", 0.0479, 0.25, 0.7152], ["O", "4c", 0.4071, 0.25, 0.2755], ["O", "8d", 0.1633, 0.5397, 0.2802]], "relaxed_in": "r²SCAN", "starting_structure": "a guess, made by putting other elements into another crystal's structure, and relaxing or resizing it with learned potentials"}, "ground_state": {"method": "r²SCAN", "program": "our DFT code", "energy_above_hull_meV_per_atom": 0, "magnetic_order": "none"}, "notes_on_the_results": {"notes": ["Aligned by the mean electrostatic potential, HSE06's valence-band top lies 0.69 eV below r²SCAN's, and its conduction-band bottom 0.40 eV above r²SCAN's, whose gap is 4.74 eV with the supercell's settings. Unless it is said below, a deep level stays put while those edges move, so its depth changes by that edge's shift.", "At a charge of −2, it has 1 Ti at 1.90 Å and 3 Ca at 2.30 to 2.42 Å. At a charge of −1, with one unpaired electron and 74% of the atoms' spin on one O, it has 1 Ti at 2.12 Å, 3 Ca at 2.35 to 2.66 Å and 2 O at 2.54 Å. At a charge of 0, it has 1 O at 1.48 Å. At a charge of +1, with one unpaired electron and 74% of the atoms' spin on two O, it has 1 O at 1.37 Å.", "From its element at 0 K, whatever else that would form, it costs 1.10 eV less.", "At a charge of −2 the defect can capture a hole from the valence-band top, which frees 2.94 eV. The atoms then move, by 3.4 amu^½ Å in mass-weighted distance, and give 1.25 eV to phonons, so the emission peaks at 1.69 eV. Of that relaxation, 0.29 eV is the correction for the cell's size, mostly for the ions' polarisation beyond it. The motion and its forces are only those within the cell. By the forces that set off that motion, the phonons' mean energy is 43 meV, and so the Huang–Rhys factor is 29. That makes the band 0.54 eV wide at half its height in the cold, and 0.66 eV at 300 K. The two states' parabolas cross 0.58 eV up, which is the classical barrier to capture without light. Any error in HSE06's gap passes into these energies. Stiff modes rule the phonons' mean energy, so the Huang–Rhys factor is a lower bound. The hole is taken from its band's edge, though by this method it first traps itself in this crystal, by 0.49 eV, which would lower the zero-phonon line by as much. In our tests in GaN, this method's emission peaks were 0.15 to 0.9 eV too low.", "With the Fermi level at the valence-band top, the formation energy is 2.72 eV at a charge of +2. By these runs that charge is never stable, and in a larger cell the defect may not keep it.", "O₂ is taken as no richer than at 1000 K and 1 bar, and all else is at 0 K. With the Fermi level less than 2.03 eV below the conduction-band bottom its energy is below zero, so it would form until it had pushed the Fermi level back."], "on_the_method": {"known_error": "This sort of defect wasn't checked systematically, but donors' levels deeper than 0.1 eV were 0.4 eV from measured ones on average, and anion vacancies' 0.6 eV; formation energies were 0.5 eV off for Schottky and Frenkel pairs, nearly all in halides, and a like calculation of neutral oxygen vacancies was 0.8 eV off."}}, "run_times": {"this_property": ["Our DFT code, r²SCAN single point (28 atoms, 24 k-points): 15 s on 4 vCPUs (AMD EPYC).", "Our DFT code, HSE06 single point (28 atoms, 18 k-points): 84 s on 16 vCPUs (AMD EPYC).", "Our DFT code, r²SCAN single point with band energies (28 atoms, 64 k-points, bands at 4 k-points): 12 s on 16 vCPUs (AMD EPYC).", "Our DFT code, r²SCAN DFPT Γ-point phonons, permittivity and Born charges with their ground state (28 atoms, 24 k-points, further k-points of its own for the field's response): 58 s on 16 vCPUs (AMD EPYC).", "pydefect, finite-size charge corrections, 18 runs: 2 to 3 s each on 4 vCPUs (AMD EPYC), summing to 47 s.", "Its runs, timed or not, include those on the perfect crystal, and any on an element, but not those behind its hull of competing phases."]}}